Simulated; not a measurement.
{"formula": "SrPdSb3", "space_group": "Pbcm", "property": "electric field gradients and quadrupole couplings", "method": {"name": "r²SCAN+rVV10", "program": "our DFT code", "known_error": "In our tests on 74 crystals, 83 quadrupole couplings of various elements lay typically 10% from the measured ones, and within 25% four times in five, though small ones can be far off."}, "notes": ["The gradients are for atoms at rest. Vzz is the tensor's principal value of largest size. A coupling is the size of eQVzz/h, for the isotope's tabulated quadrupole moment Q (Stone, IAEA, INDC(NDS)-0833, 2021). A site's number counts its element's sites in the structure's order.", "Spin–orbit coupling is left out, which can move the gradients at and beside Sb. In our tests it moved some heavy elements' by next to nothing, and Bi's in Bi₂Se₃ by over half.", "The gradient at Pd is what is left of large parts that cancel. In our repeats of gradients over 0.3 × 10²¹ V/m² that passed our other checks, our DFT code's and VASP's sizes differed by over a quarter at 3 of 36 sites of Pd and 12 of 55 of Pt."], "caution": "Some of these results are doubtful; see the notes after them.", "structure": {"cell": {"a": 13.947, "b": 6.185, "c": 6.153}, "sites": [["Sr", "4d", 0.1919, 0.0087, 0.25], ["Pd", "4c", 0.4092, 0.25, 0], ["Sb", "4c", 1.0004, 0.25, 0], ["Sb", "4d", 0.2965, 0.522, 0.25], ["Sb", "4d", 0.439, 0.8867, 0.25]], "relaxed_in": "r²SCAN+rVV10", "starting_structure": "a calculated one from the Alexandria database"}, "values": {"sites": {"Sr": {"Vzz_1e21_V_per_m2": 1.38, "asymmetry": 0.18, "isotope": "87Sr", "quadrupole_coupling_size_MHz": 10.2, "highest_NQR_line_MHz": 1.69}, "Pd": {"Vzz_1e21_V_per_m2": 3.04, "asymmetry": 0.68, "isotope": "105Pd", "quadrupole_coupling_size_MHz": 48.5, "highest_NQR_line_MHz": 13.5}, "Sb1": {"Vzz_1e21_V_per_m2": -43.1, "asymmetry": 0.01, "Vzz_axis": "along a", "isotope": "121Sb", "quadrupole_coupling_size_MHz": 566, "highest_NQR_line_MHz": 170}, "Sb2": {"Vzz_1e21_V_per_m2": 18.0, "asymmetry": 0.22, "Vzz_axis": "towards a neighbouring Sb", "isotope": "121Sb", "quadrupole_coupling_size_MHz": 237, "highest_NQR_line_MHz": 70.3}, "Sb3": {"Vzz_1e21_V_per_m2": -11.4, "asymmetry": 0.38, "Vzz_axis": "at 41° to its shortest bond (to Pd)", "isotope": "121Sb", "quadrupole_coupling_size_MHz": 150, "highest_NQR_line_MHz": 43.9}}}, "ground_state": {"method": "r²SCAN+rVV10", "program": "our DFT code", "energy_above_hull_meV_per_atom": 63, "magnetic_order": "none"}, "notes_on_the_results": {"notes": ["By Löwdin's projections, Sb1's p orbital along the axis of Vzz holds 1.45 electrons, and the two across it 0.98 each on average; Sb2's p orbital along the axis of Vzz holds 1.05 electrons, and the two across it 1.26 each on average; Sb3's p orbital along the axis of Vzz holds 1.14 electrons, and the two across it 1.01 each on average. These counts move charge from anions to cations, so they compare only between sites with like neighbours, and to about 0.03 electron. In our tests such counts followed large changes of a gradient, but not always those of about 10%.", "At Sr and Pd, a coarser mesh of k-points may change the gradient by up to a quarter, or by 0.04 × 10²¹ V/m² where it is small."]}, "run_times": {"this_property": ["Our DFT code, r²SCAN+rVV10 single point with electric field gradients, 2 runs (20 atoms): 40 s (168 k-points) and 1.7 min (384 k-points) on 16 vCPUs (Intel Xeon).", "Our DFT code, r²SCAN+rVV10 single point (20 atoms, 168 k-points): 72 s on 16 vCPUs (Intel Xeon).", "Together these used 58 vCPU-minutes."]}}